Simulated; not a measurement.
{"material": "Pmmn RuB₂(001) on I4/mmm HfH₂(101)", "family": "joints between two conductors", "design": {"substrate": "HfH2", "film": "RuB2", "fit": 1}, "method": "One abrupt interface between two stoichiometric slabs in vacuum, at 0 K, with the film strained to the substrate. Indices are on the axes of each space group's standard setting. Each crystal was relaxed beforehand in r²SCAN+rVV10 in VASP. The learned potential PET-MAD ranked its faces and endings, and with D3 chose the arrangement, and but for magnetic metals and some other magnets set the film's thinning and inner displacements and each slab's far face, which DFT holds as they are. r²SCAN+rVV10 in our DFT code (PAW, 480 eV, dipole correction) relaxed up to 6 Å on each side of the interface, and the same atoms of each slab alone, for up to three pairs of endings. The values are those of the pair with the highest work of separation less the cost of its two cuts, which is the potential's less what the bare slabs gain in DFT.", "check_against_measurements": {"summary": "The works were compared with published values for 30 pairs. The 6 pairs of solid elements, whose values rest on estimated surface energies, were 0.27 J/m² off (root mean square), but the 24 of a metal on a carbide, nitride or boride, mostly measured as liquid drops and then raised by 28% (the median by which the solid metals' calculated surface energies exceed their liquids' measured surface tensions), were 1.3 J/m² too high on average, and their differences hardly beat predicting none (1.15 against 1.26 J/m²). The work functions of 41 faces, nearly all of elements, were 0.31 eV off, and 0.11 eV too low on average. Works between other compounds, and the distance, are unchecked. About a fifth of the library was added after this comparison: most of its magnets, ordered alloys and semimetals, every crystal of over 24 atoms, and those with Pr, Nd or a noble gas.", "properties": {"work of separation": {"bar": "missed, with an error in a change of 1.18 J/m², against a bar of 0.45 and 1.44 for predicting no change", "least_change_taken_as_resolved": "1.45 J/m²"}, "contact potential": {"bar": "missed, with an error in a change of 0.41 eV, against a bar of 0.30 and 0.82 for predicting no change", "least_change_taken_as_resolved": "0.45 eV"}}}, "warnings": ["Nothing tests how far the two crystals would react in time, or whether this interface could be grown. Other faces, endings or oxygen contents can give very different values."], "caution": "Some of these results are doubtful; see the notes after them.", "substrate": {"formula": "HfH2", "space_group": "I4/mmm", "lattice_lengths_A": [3.45, 3.45, 4.309], "face": "(101)", "cells_in_the_ending": 1, "outer_planes_before_relaxing": "H, Hf at 0.7 Å, H at 1.3 Å, H at 2.7 Å", "on_the_relaxed_bare_face": "each element's outermost atom lies at a depth of 0.0 Å for H and 0.9 Å for Hf", "bare_work_function_eV": 3.75}, "film": {"formula": "RuB2", "space_group": "Pmmn", "lattice_lengths_A": [2.861, 4.645, 4.038], "face": "(001)", "cells_in_the_ending": 1, "outer_planes_before_relaxing": "Ru, B₂ at 0.8 Å, B₂ at 2.0 Å, Ru at 2.8 Å", "on_the_relaxed_bare_face": "each element's outermost atom lies at a depth of 0.0 Å for Ru and 0.7 Å for B", "note": "The lattice lengths are the unstrained crystal's, and the bare levels the strained film's.", "bare_work_function_eV": 3.51}, "fit": "5 cells of RuB₂(001) on 7 of HfH₂(101), with [110] along [10-1], in 66.7 Å² and 174 atoms; the film is strained by +3.2% and −2.8% in the plane and +0.1% along its normal", "values": {"work_of_separation_J_per_m2": 3.74, "shortest_distance_across_A": 1.74, "contact_potential_eV": -0.23}, "standard_errors": {}, "definitions": {"work_of_separation_J_per_m2": "The energy to part the interface into two relaxed slabs, with the film still strained.", "shortest_distance_across_A": "The shortest distance between an atom of the substrate and one of the film.", "contact_potential_eV": "The film's work function less the substrate's, on the bare faces that join."}, "search": ["the learned potential PET-MAD, with D3's dispersion, relaxed 32 placings, and has a work of separation of 3.84 J/m² for this one", "HfH₂ ends, before relaxing and in one cell of its face, in H, Hf at 0.7 Å, H at 1.3 Å, H at 2.7 Å", "RuB₂ ends, before relaxing and in one cell of its face, in Ru, B₂ at 0.8 Å, B₂ at 2.0 Å, Ru at 2.8 Å"], "other_endings": [], "bonding": "shortest distance across 1.74 Å (Ru–H, the film's atom first); contacts within 1.17 times their covalent radii and 0.7 Å of both atoms' shortest: Ru–H 7.5 per nm² at 1.74–1.84 Å, B–Hf 9.0 per nm² at 2.42–2.58 Å", "structure": {"cell_A": [[-4.681, 2.926, 0.0], [-8.74, -8.777, 0.0], [0.0, 0.0, 35.84]], "symbols": "H Hf H H Hf H H Hf H H Hf H H Hf H H Hf H H Hf H H Hf H H Hf H H Hf H H Hf H H Hf H H Hf H H Hf H H Hf H H Hf H H Hf H H Hf H H Hf H H Hf H H Hf H H Hf H H Hf H H Hf H H Hf H H Hf H H Hf H H Hf H Ru B B B B Ru Ru B B B B Ru Ru B B B B Ru Ru B B B B Ru Ru B B B B Ru Ru B B B B Ru Ru B B B B Ru Ru B B B B Ru Ru B B B B Ru Ru B B B B Ru Ru B B B B Ru Ru B B B B Ru Ru B B B B Ru Ru B B B B Ru Ru B B B B Ru", "substrate_atoms": 84, "positions_from_the_learned_potential_A": [[-9.18, -4.44, 6.99], [-10.78, -3.44, 7.8], [-7.74, -5.34, 8.48], [-6.33, -6.22, 9.82], [-7.96, -5.2, 10.55], [-9.58, -4.19, 11.22], [-8.13, -5.11, 12.56], [-9.72, -4.07, 13.23], [-6.69, -6.01, 13.83], [-9.72, -3.94, 15.29], [-10.14, -5.83, 15.79], [-8.44, -5.05, 16.52], [-5.92, -4.44, 6.99], [-7.52, -3.44, 7.8], [-9.17, -2.41, 8.48], [-7.75, -3.3, 9.82], [-9.38, -2.28, 10.55], [-6.32, -4.19, 11.22], [-9.53, -2.17, 12.56], [-6.5, -4.09, 13.22], [-8.09, -3.11, 13.91], [-6.64, -4.02, 15.24], [-6.77, -5.98, 15.81], [-5.13, -5.11, 16.52], [-7.35, -1.51, 6.99], [-4.27, -3.44, 7.8], [-5.91, -2.41, 8.48], [-4.5, -3.3, 9.82], [-6.13, -2.28, 10.55], [-7.75, -1.26, 11.22], [-6.22, -2.19, 12.56], [-7.86, -1.24, 13.22], [-4.78, -3.16, 13.84], [-7.9, -1.39, 15.23], [-8.0, -3.07, 16.65], [-6.26, -2.2, 16.62], [-4.09, -1.51, 6.99], [-5.69, -0.52, 7.8], [-2.66, -2.41, 8.48], [-5.92, -0.37, 9.82], [-2.87, -2.28, 10.55], [-4.5, -1.26, 11.22], [-2.97, -2.22, 12.58], [-4.54, -1.18, 13.24], [-6.2, -0.2, 13.84], [-4.45, -1.33, 15.28], [-4.85, -3.23, 15.81], [-3.15, -2.64, 16.52], [-5.52, 1.42, 6.99], [-2.44, -0.52, 7.8], [-4.08, 0.51, 8.48], [-2.67, -0.37, 9.82], [-4.3, 0.65, 10.55], [-5.92, 1.66, 11.22], [-4.49, 0.73, 12.6], [-1.4, -1.14, 13.35], [-2.98, -0.15, 14.07], [-1.37, -1.24, 15.4], [-6.16, -0.46, 15.8], [-4.53, 0.54, 16.47], [-11.01, -7.36, 6.99], [-3.87, 2.41, 7.8], [-0.83, 0.51, 8.48], [-4.1, 2.56, 9.82], [-1.04, 0.65, 10.55], [-2.67, 1.66, 11.22], [-1.27, 0.75, 12.6], [-2.92, 1.77, 13.31], [-4.5, 2.81, 14.01], [-11.83, -6.71, 15.31], [-2.91, -0.74, 16.69], [-1.76, 0.99, 16.59], [-7.75, -7.36, 6.99], [-9.35, -6.37, 7.8], [-11.0, -5.34, 8.48], [-9.58, -6.22, 9.82], [-11.21, -5.2, 10.55], [-8.15, -7.11, 11.22], [-11.4, -5.1, 12.57], [-8.36, -7.04, 13.23], [-9.97, -6.01, 13.84], [-8.5, -6.95, 15.24], [-8.58, -8.54, 16.64], [-11.51, -4.79, 16.64], [-8.08, -3.15, 28.85], [-6.13, -3.86, 28.17], [-7.35, -1.27, 28.17], [-7.66, -3.98, 27.03], [-8.5, -2.32, 27.03], [-5.74, -4.61, 26.13], [-8.08, -3.15, 24.96], [-6.15, -3.81, 24.1], [-7.33, -1.32, 24.1], [-7.67, -3.95, 23.0], [-8.49, -2.34, 23.0], [-5.74, -4.61, 22.13], [-8.08, -3.15, 20.95], [-6.16, -3.79, 20.06], [-7.33, -1.33, 20.06], [-7.68, -3.91, 18.93], [-8.48, -2.37, 18.94], [-5.75, -4.61, 18.16], [-10.76, -4.32, 28.85], [-8.81, -5.03, 28.17], [-5.35, -5.36, 28.17], [-10.34, -5.15, 27.03], [-6.51, -6.41, 27.03], [-8.42, -5.78, 26.13], [-10.77, -4.32, 24.96], [-8.84, -4.98, 24.1], [-10.01, -2.49, 24.1], [-10.35, -5.12, 23.0], [-6.49, -6.44, 23.0], [-8.42, -5.78, 22.13], [-10.75, -4.32, 20.96], [-8.83, -4.96, 20.06], [-10.0, -2.51, 20.06], [-10.35, -5.07, 18.92], [-11.14, -3.58, 18.91], [-8.41, -5.79, 18.16], [-8.77, -8.41, 28.85], [-11.5, -6.2, 28.17], [-8.04, -6.53, 28.17], [-4.28, 2.46, 27.03], [-9.19, -7.58, 27.03], [-11.11, -6.95, 26.13], [-8.77, -8.41, 24.96], [-11.52, -6.15, 24.1], [-8.01, -6.58, 24.1], [-4.3, 2.49, 23.0], [-9.18, -7.61, 23.0], [-11.1, -6.95, 22.14], [-8.75, -8.42, 20.96], [-11.49, -6.14, 20.06], [-7.99, -6.61, 20.06], [-4.27, 2.51, 18.94], [-9.11, -7.65, 18.94], [-11.07, -6.98, 18.18], [-2.71, -0.81, 28.85], [-5.44, 1.41, 28.17], [-1.98, 1.07, 28.17], [-2.29, -1.64, 27.03], [-3.13, 0.02, 27.03], [-5.05, 0.66, 26.13], [-2.71, -0.81, 24.96], [-5.46, 1.46, 24.1], [-1.96, 1.02, 24.1], [-2.3, -1.61, 23.0], [-3.12, -0.0, 23.0], [-5.06, 0.66, 22.13], [-2.72, -0.8, 20.96], [-5.49, 1.49, 20.06], [-1.92, 0.99, 20.07], [-2.35, -1.56, 18.94], [-3.14, -0.02, 18.97], [-5.06, 0.7, 18.13], [-5.39, -1.98, 28.85], [-3.44, -2.69, 28.17], [-4.66, -0.1, 28.17], [-4.97, -2.81, 27.03], [-5.82, -1.15, 27.03], [-7.73, -0.51, 26.13], [-5.4, -1.98, 24.96], [-3.47, -2.64, 24.1], [-4.64, -0.15, 24.1], [-4.99, -2.78, 23.0], [-5.81, -1.17, 23.0], [-7.74, -0.51, 22.14], [-5.41, -1.97, 20.96], [-3.49, -2.6, 20.07], [-4.66, -0.15, 20.05], [-5.02, -2.71, 18.9], [-5.8, -1.21, 18.92], [-7.76, -0.5, 18.17]], "relaxed_positions_A": [[-9.18, -4.44, 6.99], [-10.78, -3.44, 7.8], [-7.74, -5.34, 8.48], [-6.33, -6.22, 9.82], [-7.96, -5.2, 10.55], [-9.58, -4.19, 11.22], [-8.14, -5.12, 12.57], [-9.75, -4.07, 13.25], [-6.69, -5.99, 13.87], [-9.77, -3.93, 15.35], [-10.18, -5.84, 15.81], [-8.49, -5.0, 16.56], [-5.92, -4.44, 6.99], [-7.52, -3.44, 7.8], [-9.17, -2.41, 8.48], [-7.75, -3.3, 9.82], [-9.38, -2.28, 10.55], [-6.32, -4.19, 11.22], [-9.55, -2.17, 12.57], [-6.53, -4.07, 13.23], [-8.11, -3.11, 13.9], [-6.66, -4.0, 15.25], [-6.82, -5.96, 15.87], [-5.16, -5.09, 16.57], [-7.35, -1.51, 6.99], [-4.27, -3.44, 7.8], [-5.91, -2.41, 8.48], [-4.5, -3.3, 9.82], [-6.13, -2.28, 10.55], [-7.75, -1.26, 11.22], [-6.22, -2.18, 12.55], [-7.87, -1.23, 13.25], [-4.79, -3.14, 13.86], [-7.93, -1.33, 15.25], [-8.02, -3.03, 16.63], [-6.34, -2.14, 16.53], [-4.09, -1.51, 6.99], [-5.69, -0.52, 7.8], [-2.66, -2.41, 8.48], [-5.92, -0.37, 9.82], [-2.87, -2.28, 10.55], [-4.5, -1.26, 11.22], [-2.99, -2.22, 12.57], [-4.57, -1.17, 13.26], [-6.21, -0.18, 13.86], [-4.48, -1.26, 15.36], [-4.9, -3.17, 15.85], [-3.19, -2.55, 16.59], [-5.52, 1.42, 6.99], [-2.44, -0.52, 7.8], [-4.08, 0.51, 8.48], [-2.67, -0.37, 9.82], [-4.3, 0.65, 10.55], [-5.92, 1.66, 11.22], [-4.49, 0.74, 12.59], [-1.42, -1.13, 13.33], [-2.99, -0.14, 14.04], [-1.39, -1.16, 15.39], [-6.19, -0.36, 15.84], [-4.54, 0.63, 16.52], [-11.01, -7.36, 6.99], [-3.87, 2.41, 7.8], [-0.83, 0.51, 8.48], [-4.1, 2.56, 9.82], [-1.04, 0.65, 10.55], [-2.67, 1.66, 11.22], [-1.26, 0.76, 12.6], [-2.92, 1.78, 13.32], [-4.5, 2.79, 13.97], [-11.85, -6.72, 15.31], [-2.92, -0.65, 16.69], [-1.73, 1.0, 16.69], [-7.75, -7.36, 6.99], [-9.35, -6.37, 7.8], [-11.0, -5.34, 8.48], [-9.58, -6.22, 9.82], [-11.21, -5.2, 10.55], [-8.15, -7.11, 11.22], [-11.39, -5.1, 12.56], [-8.35, -7.05, 13.27], [-9.97, -6.02, 13.85], [-8.5, -6.96, 15.26], [-8.57, -8.58, 16.63], [-11.53, -4.78, 16.6], [-8.11, -3.12, 28.89], [-6.16, -3.83, 28.2], [-7.38, -1.23, 28.2], [-7.69, -3.95, 27.06], [-8.54, -2.28, 27.06], [-5.77, -4.58, 26.16], [-8.12, -3.11, 25.0], [-6.19, -3.77, 24.13], [-7.36, -1.28, 24.13], [-7.7, -3.92, 23.03], [-8.53, -2.31, 23.03], [-5.77, -4.58, 22.16], [-8.12, -3.11, 20.98], [-6.19, -3.76, 20.09], [-7.36, -1.28, 20.08], [-7.73, -3.88, 18.95], [-8.51, -2.34, 18.96], [-5.78, -4.57, 18.16], [-10.8, -4.29, 28.89], [-8.85, -5.0, 28.2], [-5.39, -5.33, 28.2], [-10.38, -5.12, 27.06], [-6.54, -6.38, 27.06], [-8.46, -5.75, 26.16], [-10.8, -4.28, 25.0], [-8.87, -4.94, 24.13], [-10.05, -2.45, 24.13], [-10.39, -5.09, 23.03], [-6.53, -6.4, 23.03], [-8.46, -5.74, 22.16], [-10.79, -4.28, 20.99], [-8.88, -4.93, 20.09], [-10.04, -2.47, 20.1], [-10.39, -5.02, 18.92], [-11.15, -3.56, 18.9], [-8.44, -5.76, 18.16], [-8.8, -8.38, 28.89], [-11.53, -6.17, 28.2], [-8.07, -6.5, 28.2], [-4.32, 2.49, 27.06], [-9.22, -7.55, 27.06], [-11.14, -6.92, 26.16], [-8.8, -8.38, 25.0], [-11.56, -6.11, 24.13], [-8.05, -6.55, 24.13], [-4.33, 2.52, 23.03], [-9.21, -7.58, 23.03], [-11.13, -6.93, 22.17], [-8.78, -8.38, 20.99], [-11.52, -6.1, 20.1], [-8.01, -6.56, 20.09], [-4.3, 2.57, 18.98], [-9.13, -7.62, 18.96], [-11.11, -6.96, 18.21], [-2.74, -0.78, 28.89], [-5.47, 1.44, 28.2], [-2.01, 1.11, 28.2], [-2.32, -1.61, 27.06], [-3.17, 0.06, 27.06], [-5.09, 0.69, 26.16], [-2.75, -0.77, 25.0], [-5.5, 1.49, 24.13], [-1.99, 1.06, 24.13], [-2.34, -1.58, 23.03], [-3.16, 0.03, 23.03], [-5.09, 0.7, 22.16], [-2.75, -0.77, 21.0], [-5.53, 1.52, 20.11], [-1.95, 1.02, 20.13], [-2.39, -1.52, 18.97], [-3.17, -0.0, 19.01], [-5.08, 0.75, 18.17], [-5.43, -1.95, 28.89], [-3.48, -2.66, 28.2], [-4.7, -0.06, 28.2], [-5.01, -2.78, 27.06], [-5.85, -1.11, 27.06], [-7.77, -0.48, 26.16], [-5.43, -1.94, 25.0], [-3.5, -2.6, 24.13], [-4.68, -0.11, 24.13], [-5.02, -2.75, 23.03], [-5.84, -1.14, 23.03], [-7.78, -0.48, 22.16], [-5.45, -1.93, 20.99], [-3.54, -2.58, 20.11], [-4.7, -0.12, 20.1], [-5.08, -2.65, 18.9], [-5.83, -1.19, 18.91], [-7.81, -0.45, 18.18]], "largest_force_eV_per_A": 0.042}, "notes_on_the_results": {"warnings": ["Alone, the slab of HfH₂ has rearranged, moving an atom of H by 1.6 Å. Its bare levels are that slab's, and the work is measured against it."]}, "run_times": ["structure search with the learned potential PET-MAD and D3 (174 atoms): 320 s on 16 vCPUs (AMD EPYC).", "r²SCAN+rVV10 relaxation of a slab in our DFT code, 3 runs (84 to 174 atoms): 121 to 609 s each on 16 vCPUs (Intel Xeon).", "r²SCAN+rVV10 single point of a slab in our DFT code, 3 runs (84 to 174 atoms): 81 to 674 s each on 16 vCPUs (Intel Xeon)."]}